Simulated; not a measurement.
{"formula": "BaLaBS4", "space_group": "P2_1/m", "property": "electronic permittivity and Born charges", "method": {"name": "HSE06 perturbation theory, with the ions held, on the structure from r²SCAN", "program": "dft", "known_error": "In our tests of HSE06 on 19 crystals without moments, the electronic permittivity was typically 2% from the measured one, and at worst 35% too low."}, "notes": ["The indices and the reflectance, at normal incidence, hold well below the gap and above the vibrations, and the polarisability is by Clausius and Mossotti's relation. A single permittivity is a mean over directions, and the single index and the reflectance follow from the mean electronic permittivity. The principal indices are listed lowest first, and the birefringence is their spread.", "Tensors have x along a and y in the plane of a and b, and a Born tensor is that of the atom at its site's listed position, with a row for each direction of the field. An element's sites are numbered in the structure's order.", "The structure's stability wasn't tested in HSE06.", "The remaining notes are on the crystal's structure and ground state.", "The gap in r²SCAN is typically 20 to 30% too narrow, by our tests."], "structure": {"cell": {"a": 6.136, "b": 6.484, "c": 8.634, "beta": 108.96}, "sites": [["Ba", "2e", 0.2011, 0.25, 0.4206], ["La", "2e", 0.281, 0.25, 0.9552], ["B", "2e", 0.6961, 0.25, 0.7986], ["S", "2e", 0.8564, 0.25, 0.0383], ["S", "2e", 0.8943, 0.25, 0.6622], ["S", "4f", 0.4991, 0.509, 0.2482]], "relaxed_in": "r²SCAN", "starting_structure": "a calculated one from the Alexandria database"}, "values": {"electronic_permittivity": 5.28, "refractive_index": 2.3, "principal_refractive_indices": [2.245, 2.308, 2.339], "birefringence": 0.094, "reflectance_below_the_gap": 0.155, "electronic_polarisability_Å3_per_formula_unit": 22.8, "electronic_permittivity_tensor": [[5.42, 0, -0.14], [0, 5.33, 0], [-0.14, 0, 5.09]], "born_charges_e": [{"site": "Ba", "mean": 2.98, "tensor": [[2.58, 0, -0.1], [0, 2.74, 0], [-0.23, 0, 3.64]]}, {"site": "La", "mean": 3.81, "tensor": [[4.51, 0, -0.19], [0, 3.84, 0], [0.03, 0, 3.09]]}, {"site": "B", "mean": 1.58, "tensor": [[1.76, 0, -0.16], [0, 1.51, 0], [-0.32, 0, 1.46]]}, {"site": "S1", "mean": -2.22, "tensor": [[-2.53, 0, -0.15], [0, -1.98, 0], [-0.22, 0, -2.14]]}, {"site": "S2", "mean": -2.13, "tensor": [[-2.54, 0, 0.26], [0, -1.62, 0], [0.4, 0, -2.24]]}, {"site": "S3", "mean": -2.01, "tensor": [[-1.89, -0.03, 0.17], [-0.21, -2.24, -0.08], [0.18, -0.06, -1.9]]}]}, "ground_state": {"method": "r²SCAN", "program": "dft", "energy_above_hull_meV_per_atom": 0, "magnetic_order": "none"}, "run_times": {"this_property": ["HSE06 single point (14 atoms, 18 k-points): 14 s on 16 vCPUs (AMD EPYC).", "HSE06 DFPT permittivity and Born charges with their ground state (14 atoms, 18 k-points, further k-points of its own for the field's response): 3.0 min on 16 vCPUs (AMD EPYC).", "Together these used 52 vCPU-minutes."]}}